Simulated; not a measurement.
{"formula": "Pb2Sb2O7", "space_group": "Ima2", "property": "piezoelectric response", "method": {"name": "r²SCAN, from the Berry phases and stresses of strained cells, the Born charges and the vibrations at Γ, at 0 K", "program": "dft", "known_error": "In our tests of r²SCAN on three crystals like wurtzite, d₃₃ was 2 to 20% from the measured one, and a soft crystal's coefficients, or those whose electrons' and atoms' parts largely cancel, can be much further off."}, "notes": ["The coefficients are the independent ones of one domain, in Voigt's notation, with x along a and y in the plane of a and b. e is for a held strain, and d for a free crystal. Both change sign in the inverted crystal.", "The values leave out spin–orbit coupling.", "The remaining notes are on the crystal's structure and ground state.", "The gap in r²SCAN is typically 20 to 30% too narrow, by our tests."], "structure": {"cell": {"a": 10.47, "b": 7.903, "c": 7.505}, "sites": [["Pb", "4a", 0, 0, 0], ["Pb", "4b", 0.25, 0.2072, 0.2797], ["Sb", "4a", 0, 0, 0.5134], ["Sb", "4b", 0.25, 0.7477, 0.2613], ["O", "4b", 0.25, 0.6587, 0.5122], ["O", "8c", 0.0891, 0.2136, 0.5063], ["O", "8c", 0.1159, 0.577, 0.2132], ["O", "8c", 0.1215, 0.572, 0.8142]], "relaxed_in": "r²SCAN", "starting_structure": "a calculated one from the Materials Project"}, "values": {"largest_longitudinal_e_C_per_m2": 0.39, "largest_longitudinal_d_pC_per_N": 2.0, "largest_shear_d_pC_per_N": 3.8, "size_of_hydrostatic_d_pC_per_N": 2.1, "largest_longitudinal_g_mV_m_per_N": 10.9, "largest_thickness_coupling_k2_percent": 0.3, "largest_shear_thickness_coupling_k2_percent": 0.5, "largest_clamped_film_e31f_C_per_m2": 0.35, "largest_harvesting_figure_GPa": 0.58, "e_C_per_m2": {"e15": 0.35, "e24": 0.22, "e31": 0.27, "e32": 0.37, "e33": 0.09}, "d_pC_per_N": {"d15": 3.8, "d24": 3.8, "d31": 0.9, "d32": 1.6, "d33": -0.4}, "elastic_constants_GPa": {"C11": 214, "C12": 78.4, "C13": 102, "C22": 201, "C23": 63.7, "C33": 257, "C44": 59.5, "C55": 91.3, "C66": 79.8}}, "ground_state": {"method": "r²SCAN", "program": "dft", "energy_above_hull_meV_per_atom": 4, "magnetic_order": "none"}, "notes_on_the_results": {"notes": ["The longitudinal e is largest in size along (x, y, z) = (0.79, 0.00, 0.61), at +0.39 C/m². Of that, −0.10 comes from the electrons with the atoms held, and +0.49 from the atoms' shifts, to which the vibration at 66 cm⁻¹ (41% Sb, 40% Pb and 19% O, by kinetic energy) gives +0.26.", "A plate's most nearly longitudinal thickness vibration has a coupling k² of up to 0.3%, with the plate's normal along (x, y, z) = (0.00, 0.82, 0.57). Along it, the static permittivity with the cell held is 20.7, and the stiffness against stretching is 199 GPa. A shear thickness vibration's k² is up to 0.5%, with the normal along a. Its motion is along (x, y, z) = (0.00, 0.00, 1.00), with an e of 0.35 C/m² in size and a stiffness at zero field of 91.3 GPa. The static permittivity along that normal is 29.9.", "In a film that its substrate holds in the plane, the transverse coefficient e₃₁,f, which is the charge on its faces for a stretch in the plane, is up to 0.35 C/m² in size, with the film's normal along c. With that normal, e₃₁,f is +0.35 C/m² for a stretch along (x, y, z) = (0.00, 1.00, 0.00), against +0.24 for one across that. Of the +0.35, +0.10 comes from the electrons with the atoms held, and +0.25 from the atoms' shifts, to which the vibration at 90 cm⁻¹ (49% Pb, 39% Sb and 12% O, by kinetic energy) gives +0.37. The harvesting figure e₃₁,f²/ε is up to 0.58 GPa, with the normal along c, where the film's relative permittivity is 23.2.", "In size, the largest longitudinal d is 2.0 pC/N, along (x, y, z) = (0.00, 0.83, 0.56). The largest voltage coefficient g of a plate with electrodes on its faces, which is d over the free crystal's permittivity, both along its normal, is 10.9 mV m/N, along (x, y, z) = (0.00, 0.84, 0.54). The largest shear coefficient of any cut is 3.8 pC/N in size, with the field along a, and the shear in a plane that contains the field. The hydrostatic coefficient, which is the polarisation that an equal pressure on all sides gives, is 2.1 pC/N in size. For a field along the polar axis, in whichever sense gives the larger result, the least of the three principal strain coefficients is −0.4 pC/N. That is no further from zero than its error of 0.8 pC/N, so its sign isn't settled."]}, "run_times": {"this_property": ["r²SCAN DFPT Γ-point phonons, permittivity and Born charges with their ground state (22 atoms, 48 k-points, further k-points of its own for the field's response): 53 s on 16 vCPUs (AMD EPYC).", "r²SCAN single point with Berry-phase polarisation, 7 runs (22 atoms, 4×4×4 k-mesh): 48 to 97 s each on 4 vCPUs (Intel Xeon), summing to 8.4 min.", "Together these used 48 vCPU-minutes."]}}